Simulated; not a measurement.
{"formula": "Te6O11Cl2", "space_group": "Cmcm", "property": "relaxed structure and formation energy", "method": {"name": "r²SCAN+rVV10", "program": "our DFT code", "known_error": "On crystals of molecules or chains in our tests, it missed measured formation enthalpies by 0.07 eV per atom and volumes by 3% on average. Its competing phases and elements may have used any of our builds. Put on one zero, their energies agreed within 0.13 meV per atom in nine of ten, but about one magnetic run in fifty ended in another state."}, "notes": ["A learned potential took the relaxation's first steps, and DFT finished it. No distortion of lower symmetry was looked for, except any that an order of spins or orbitals brings, so the crystal may be unstable against one.", "The values with spin–orbit coupling rest on a further run, with no atom moved. All the others leave it out. In our tests on six compounds, our DFT code and VASP differed by 0.01 eV per atom on average in the coupling's effect on the formation energy.", "The hull is built from a list of measured and predicted phases of these elements, in the same method. Most of those were relaxed by a learned potential and then loosely by DFT, which in a few left the potential's cell as it was.", "A label such as Te1 counts that element's sites, in the structure's order.", "Our list of phases has no other structure of this formula, so none was compared.", "The gap in r²SCAN+rVV10 is typically 20 to 30% too narrow, by our tests.", "With spin–orbit coupling a gap in r²SCAN+rVV10 is usually too narrow, so it needn't be nearer the real one than the gap without."], "caution": "Some of these results are doubtful; see the notes after them.", "structure": {"cell": {"a": 11.728, "b": 6.833, "c": 15.199}, "sites": [["Te", "8f", 0, 0.0804, 0.139], ["Te", "16h", 0.1573, 0.3679, 0.5882], ["Cl", "8g", 0.1649, 0.3038, 0.25], ["O", "4c", 0, 0.9371, 0.25], ["O", "8f", 0, 0.4214, 0.6152], ["O", "16h", 0.1203, 0.0765, 0.5936], ["O", "16h", 0.1517, 0.3351, 0.0366]], "relaxed_in": "r²SCAN+rVV10", "before_relaxation": {"source": "a calculated one from the Materials Project", "space_group": "Cmcm", "cell": {"a": 11.824, "b": 6.872, "c": 15.326}, "sites": [["Te", "8f", 0, 0.076, 0.1399], ["Te", "16h", 0.1562, 0.3689, 0.5873], ["Cl", "8g", 0.1621, 0.2977, 0.25], ["O", "4c", 0, 0.934, 0.25], ["O", "8f", 0, 0.4233, 0.6123], ["O", "16h", 0.1193, 0.08, 0.5947], ["O", "16h", 0.1522, 0.3353, 0.036]]}}, "values": {"formation_energy_eV_per_atom": -1.106, "energy_above_hull_meV_per_atom": 0, "cohesive_energy_eV_per_atom": 3.68, "band_gap_eV": 3.49, "gap_is_direct": false, "least_direct_gap_eV": 3.54, "density_g_per_cm3": 5.52, "volume_Å3_per_atom": 16.03, "magnetic_order": "none", "formation_energy_with_spin_orbit_eV_per_atom": -1.087, "band_gap_with_spin_orbit_eV": 3.38, "least_direct_gap_with_spin_orbit_eV": 3.44, "dimensions_of_bonding": 1, "is_polar": false, "nearest_neighbours_Å": {"Te–O": 1.9, "Te–Cl": 2.99}, "neighbours": {"Te1": "3 O (2 at 1.90 and 1 at 1.95 Å) and 2 Cl at 2.99 Å [TeO₃ trigonal pyramid]", "Te2": "4 O at 1.91 to 2.18 Å", "Cl": "2 Te at 2.99 Å (69° apart)", "O1 and O3": "2 Te at 1.90 to 2.04 Å (120 to 136° apart)", "O2": "2 Te at 1.92 Å (147° apart)", "O4": "2 Te at 1.91 and 2.18 Å (104° apart)"}, "lowest_mixture_of_other_formulas": [{"formula": "TeO2", "space_group": "P4_32_12", "share_of_atoms": 0.868, "formation_energy_eV_per_atom": -1.121, "structure_is_from": "the Materials Project"}, {"formula": "TeCl4", "space_group": "C2/c", "share_of_atoms": 0.132, "formation_energy_eV_per_atom": -0.803, "structure_is_from": "the Materials Project"}], "energy_above_that_mixture_meV_per_atom": -27}, "measured": ["Measured at an unlisted temperature, in space group P2_1/m: a = 6.800 Å, b = 15.227 Å, c = 6.803 Å and β = 119.58° (Zeitschrift für Naturforschung B 36, 405, 1981; COD 7222445). The relaxed volume is 0.6% smaller. The relaxed crystal is more symmetric than the measured one: its atoms are displaced by up to 0.09 Å.", "Measured: density 5.52 g/cm³ (X-ray density).", "Measured on Te6Cl2O11 (P21/m): volume 16.12 Å³/atom (diffraction)."], "notes_on_the_results": {"notes": ["Through its 2 Cl and 3 O, Te1 shares a face with 1 Te, and corners with 2 Te (Te–O–Te 136°). Through its 4 O, Te2 shares an edge with 1 Te, and corners with 2 Te (Te–O–Te 136 to 147°).", "The strongest bonds, judged by their lengths, form chains, and the shortest contact between those is Te–O at 2.75 Å.", "The formation energy is relative to trigonal Te, Cl₂ molecules and O₂ molecules.", "The relaxed crystal is itself among the listed phases, one from the Materials Project, and the Materials Project or the COD lists a sample in its space group.", "No moments survive from a start with parallel spins.", "The band gap is indirect, from a point near k = (0.33, 0, 0) to the zone-boundary point k = (0.5, 0.5, 0). The least direct gap lies at Γ. Here k is in the reciprocal axes of the conventional cell.", "Its band edges weren't searched for again with spin–orbit coupling, so its gap with that may be too wide."]}, "run_times": {"relaxation_and_ground_state": ["The learned potential PET-MAD, first guess at the structure, which DFT may not use (38 atoms): 17 s on 4 vCPUs (AMD EPYC).", "Our DFT code, r²SCAN+rVV10 single point (38 atoms, 16 k-points, spin-polarised): 22 s on 16 vCPUs (AMD EPYC).", "Our DFT code, r²SCAN+rVV10 single point (38 atoms, 12 k-points): 32 s on 4 vCPUs (Intel Xeon).", "Our DFT code, r²SCAN+rVV10 relaxation, 2 runs (38 atoms): 15 s (64 k-points, 2 steps) and 24 s (16 k-points, 10 steps) on 16 vCPUs (AMD EPYC).", "Our DFT code, r²SCAN+rVV10 single point with band energies, 2 runs (38 atoms, 16 k-points): 13 s (bands at 22 k-points) and 22 s (bands at 46 k-points) on 16 vCPUs (AMD EPYC).", "Our DFT code, r²SCAN+rVV10+SOC single point with band energies (38 atoms, 12 k-points, bands at 10 k-points): 45 s on 16 vCPUs (AMD EPYC).", "Together these used 41 vCPU-minutes."]}}